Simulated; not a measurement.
{"formula": "C16H6AuCuF10N2", "space_group": "P1", "property": "spontaneous polarisation and its reversal", "method": {"name": "r²SCAN+rVV10, by the Berry phase along a path from a relaxed non-polar structure, at 0 K", "program": "The DFT code, with our own scripts for that structure, the path, the branch and the barrier", "known_error": "In our tests on 22 ferroelectric phases, the polarisation at 0 K was typically 28% from the one measured at finite temperature and usually too high, by half or more in all five with barriers under 5 meV per atom. At worst it was 6.6 times the measured one in SrBi₂Ta₂O₉ and 3.5 times in Sn₂P₂S₆, or 1.9 and 2.3 times other published values, which we took up only after seeing those misses. No measurement tests the barrier or the field."}, "notes": ["The polarisation is the change from the reference, a non-polar structure halfway to the reversed crystal, on the one branch that the Berry phase follows over 6 points of a path from there to the crystal, which are interpolated and not relaxed. It is the charge that this route carries, and one that moves other atoms, or turns whole molecules, can give another size or the opposite sign.", "The components add as vectors along the cell's oblique axes, and so aren't projections.", "The reference was relaxed with its symmetry held, and is given with its own axes, origin and order of sites.", "The shifts of the crystal's sites run from the reference to the crystal, and are measured from the mean of the F atoms.", "The reference is the top of the path. Another route could be easier.", "The ideal field comes from the path's steepest slope of the energy against the polarisation, with the whole crystal turning over at once. Real crystals switch at far lower fields, by moving the walls between domains, if they don't break down first.", "References were sought only in the crystal's primitive cell. An antipolar order that needs a larger cell wasn't tried, and could lie far lower, even below the crystal.", "The values leave out spin–orbit coupling.", "The remaining notes are on the crystal's structure and ground state.", "r²SCAN+rVV10 puts Cu's and Ag's filled d levels too high, so such a compound's gap is typically 0.6 to 1.1 eV too narrow, and can close."], "caution": "Some of these results are doubtful; see the notes after them.", "structure": {"cell": {"a": 6.357, "b": 7.461, "c": 8.744, "alpha": 83.52, "beta": 88.26, "gamma": 78.82}, "sites": [["Cu", "1a", 0.0013, -0.0016, 0.0004], ["Au", "1a", 0.4398, 0.9968, 0.9951], ["C", "1a", 0.0936, 0.6344, 0.8821], ["C", "1a", 0.1389, 0.4686, 0.8087], ["C", "1a", 0.1689, 0.1076, 0.5111], ["C", "1a", 0.2042, 0.9322, 0.4661], ["C", "1a", 0.2077, 0.2523, 0.4067], ["C", "1a", 0.2828, 0.2174, 0.2608], ["C", "1a", 0.2759, 0.9053, 0.3176], ["C", "1a", 0.32, 0.0444, 0.2096], ["C", "1a", 0.5655, 0.949, 0.7821], ["C", "1a", 0.6041, 0.7772, 0.729], ["C", "1a", 0.6134, 0.0891, 0.6769], ["C", "1a", 0.6871, 0.0646, 0.5283], ["C", "1a", 0.6817, 0.7445, 0.5829], ["C", "1a", 0.7397, 0.525, 0.1753], ["C", "1a", 0.7221, 0.8905, 0.4808], ["C", "1a", 0.8069, 0.3574, 0.1062], ["N", "1a", 0.0547, 0.7695, 0.9383], ["N", "1a", 0.8692, 0.2217, 0.0541], ["H", "1a", -0.0103, 0.4359, 0.7712], ["H", "1a", 0.2427, 0.4875, 0.7091], ["H", "1a", 0.2212, 0.3544, 0.8881], ["H", "1a", 0.6292, 0.5034, 0.2702], ["H", "1a", 0.6586, 0.6343, 0.0912], ["H", "1a", 0.88, 0.5666, 0.2192], ["F", "1a", 0.0958, 0.1386, 0.6524], ["F", "1a", 0.173, 0.4224, 0.4495], ["F", "1a", 0.17, 0.7905, 0.566], ["F", "1a", 0.303, 0.7315, 0.2808], ["F", "1a", 0.3157, 0.365, 0.1643], ["F", "1a", 0.5855, 0.2622, 0.7157], ["F", "1a", 0.5663, 0.6284, 0.822], ["F", "1a", 0.7153, 0.5755, 0.5376], ["F", "1a", 0.7219, 0.2078, 0.4302], ["F", "1a", 0.7954, 0.8621, 0.339]], "relaxed_in": "r²SCAN+rVV10", "starting_structure": "a measured one from the Crystallography Open Database"}, "values": {"spontaneous_polarisation_μC_per_cm2": 1.8, "switching_barrier_upper_bound_meV_per_atom": 0.3, "polar_well_depth_upper_bound_meV_per_atom": 0.3, "ideal_switching_field_upper_bound_MV_per_cm": 3.8, "its_components_along_the_axes_μC_per_cm2": {"a": 1.8, "b": 0.0, "c": 0.3}, "quanta_between_branches_μC_per_cm2": {"a": 25.2, "b": 29.6, "c": 34.7}, "shifts_along_the_polarisation_Å": {"Cu": 0.37, "Au": -0.03, "C1": 0.03, "C2": -0.03, "C3": 0.0, "C4": 0.01, "C5": 0.0, "C6": -0.01, "C7": 0.01, "C8": -0.01, "C9": -0.01, "C10": 0.0, "C11": 0.0, "C12": 0.01, "C13": 0.01, "C14": -0.04, "C15": 0.01, "C16": 0.03, "N1": 0.1, "N2": 0.11, "H1": -0.04, "H2": -0.06, "H3": -0.04, "H4": -0.07, "H5": -0.04, "H6": -0.07, "F1": 0.01, "F2": -0.01, "F3": 0.01, "F4": 0.01, "F5": -0.03, "F6": -0.01, "F7": -0.02, "F8": 0.01, "F9": 0.02, "F10": 0.02}, "reference_band_gap_eV": 2.65, "reference_energy_above_the_crystal_meV_per_atom": 0.3, "reference_structure": {"space_group": "P-1", "cell": {"a": 6.301, "b": 7.464, "c": 8.777, "alpha": 83.23, "beta": 87.73, "gamma": 78.7}, "sites": [["Cu", "1a", 0, 0, 0], ["Au", "1d", 0.5, 0, 0], ["C", "2i", 0.1439, 0.6377, 0.8864], ["C", "2i", 0.1994, 0.4707, 0.8157], ["C", "2i", 0.2238, 0.1099, 0.515], ["C", "2i", 0.2581, 0.9353, 0.4692], ["C", "2i", 0.2638, 0.2552, 0.4113], ["C", "2i", 0.3304, 0.9098, 0.3206], ["C", "2i", 0.3399, 0.2214, 0.2652], ["C", "2i", 0.3774, 0.0492, 0.2135], ["N", "2i", 0.0938, 0.7735, 0.9403], ["H", "2i", 0.0523, 0.4344, 0.7768], ["H", "2i", 0.2821, 0.3586, 0.8969], ["H", "2i", 0.307, 0.4904, 0.7176], ["F", "2i", 0.1507, 0.1397, 0.6566], ["F", "2i", 0.2237, 0.7926, 0.5687], ["F", "2i", 0.2305, 0.4247, 0.4549], ["F", "2i", 0.3566, 0.7365, 0.2832], ["F", "2i", 0.3756, 0.3698, 0.1699]]}}, "ground_state": {"method": "r²SCAN+rVV10", "program": "dft", "energy_above_hull_meV_per_atom": 397, "magnetic_order": "none"}, "notes_on_the_results": {"notes": ["So low a barrier is near the least that the calculation resolves, and heat or zero-point motion may leave the real crystal non-polar.", "The path has a gap at every point that was calculated.", "The remaining notes are on the crystal's structure and ground state.", "Its volume ends 8% smaller than in the measured structure from which it began. The calculation leaves out thermal and zero-point expansion."]}, "run_times": {"this_property": ["r²SCAN+rVV10 relaxation, 2 runs (36 atoms): 20 s (100 k-points, 2 steps) and 31 s (24 k-points, 10 steps) on 16 vCPUs.", "r²SCAN+rVV10 single point with band energies, 2 runs (36 atoms, 24 k-points): 9 s (bands at 24 k-points) and 19 s (bands at 114 k-points) on 16 vCPUs (AMD EPYC).", "r²SCAN+rVV10 single point with Berry-phase polarisation, 6 runs (36 atoms, 48 k-points): 9 to 24 s each on 16 vCPUs, summing to 90 s.", "Together these used 45 vCPU-minutes."]}}